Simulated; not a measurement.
{"formula": "Rb2Zn3O4", "space_group": "C2/c", "property": "phonon spectrum", "method": {"name": "harmonic phonons by finite displacements in r²SCAN", "program": "The DFT code for the forces and phonopy 4.13 for the interpolation, with our own scripts for the force constants and sums", "known_error": "In our tests of r²SCAN on insulators without moments, the highest optical frequency at Γ, without any longitudinal shift, was typically 1.3% from the measured one (91 crystals) and the entropy at 298 K 1.2% (62), with nine in ten within about 6 and 4%, but one soft polar mode was 30% too low."}, "notes": ["The force constants are from frozen waves at 6 distinct wavevectors, on a superlattice that is at least 11 Å across.", "The LO–TO splitting is from Born charges and ε∞ found by perturbation theory with r²SCAN.", "The sums over the modes are given whether or not the crystal survives to each temperature, and leave out anharmonicity and thermal expansion.", "An instability between the calculated wavevectors could be missed, as could a weak one to a uniform strain.", "The Debye temperature is that of a Debye spectrum with the same mean frequency, and can lie far from the usual one, which rests on the sound waves.", "The dispersion's lines are in the reciprocal axes of the conventional cell, and run from Γ up to the wave that doubles the primitive cell. A point with * is interpolated, which is least sure for the lowest branches, and can make a real mode imaginary. At ζ = 0 the longitudinal modes have their shift for that direction.", "Wavevectors q are in the reciprocal axes of the conventional cell.", "The remaining notes are on the crystal's structure and ground state.", "The gap of an oxide of Zn, Cd, In or tetravalent Sn in r²SCAN is often half the real one."], "values": {"has_imaginary_modes": false, "highest_frequency_cm-1": 615, "optical_frequencies_at_gamma_cm-1": [63, 69, 71, 82, 88, 92, 92, 101, 103, 107, 112, 116, 118, 128, 129, 129, 136, 141, 147, 156, 163, 178, 194, 206, 210, 229, 237, 238, 248, 268, 274, 308, 318, 322, 326, 352, 372, 375, 386, 387, 407, 432, 449, 457, 467, 499, 529, 536, 557, 568, 615], "frequencies_at_zone_boundary_cm-1": {"q = (1, 0, 0)": [43, 44, 54, 65, 68, 74, 75, 89, 90, 91, 108, 108, 109, 111, 119, 121, 125, 126, 126, 137, 140, 145, 146, 158, 159, 206, 207, 208, 232, 240, 242, 248, 265, 294, 308, 322, 327, 339, 363, 371, 372, 390, 410, 416, 421, 450, 465, 489, 534, 542, 550, 552, 569, 613], "q = (1/2, 1/2, 0)": [46, 56, 60, 66, 69, 79, 79, 87, 92, 96, 102, 109, 110, 114, 114, 122, 125, 129, 130, 142, 146, 153, 154, 156, 175, 182, 188, 225, 230, 235, 254, 258, 266, 282, 298, 315, 322, 360, 362, 371, 384, 399, 402, 412, 431, 448, 457, 467, 529, 534, 546, 565, 595, 598], "q = (0, 0, 1/2)": [56, 56, 60, 60, 79, 79, 87, 87, 96, 96, 100, 100, 112, 112, 122, 122, 132, 132, 140, 140, 150, 150, 159, 159, 173, 173, 193, 193, 235, 235, 238, 238, 273, 273, 304, 304, 318, 318, 361, 361, 394, 394, 418, 418, 448, 448, 487, 487, 513, 513, 543, 543, 605, 605], "q = (1/2, 1/2, 1/2)": [56, 60, 63, 69, 79, 82, 82, 88, 93, 95, 103, 105, 109, 117, 117, 125, 130, 132, 134, 137, 145, 148, 167, 169, 183, 184, 199, 203, 216, 219, 255, 257, 259, 268, 304, 308, 318, 319, 369, 378, 385, 397, 412, 417, 448, 448, 460, 465, 522, 535, 541, 554, 600, 603], "q = (1, 0, 1/2)": [59, 59, 66, 66, 69, 69, 86, 86, 96, 96, 107, 107, 111, 111, 120, 120, 133, 133, 140, 140, 143, 143, 162, 162, 182, 182, 191, 191, 235, 235, 240, 240, 281, 281, 302, 302, 317, 317, 368, 368, 386, 386, 418, 418, 456, 456, 476, 476, 510, 510, 549, 549, 603, 603]}, "dispersion_cm-1": {"(ζ, 0, 0)": {"ζ = 0": [0, 0, 0, 63, 69, 71, 83, 89, 92, 93, 102, 103, 107, 112, 116, 118, 128, 129, 129, 136, 141, 147, 156, 163, 184, 194, 206, 211, 229, 237, 238, 248, 268, 292, 318, 322, 326, 329, 352, 372, 383, 386, 407, 415, 432, 449, 467, 499, 529, 536, 543, 558, 568, 615], "ζ = 1/2*": [25, 29, 48, 62, 66, 73, 79, 88, 91, 95, 99, 106, 108, 113, 116, 120, 126, 127, 129, 136, 143, 148, 152, 161, 166, 202, 206, 210, 231, 239, 239, 248, 266, 292, 313, 320, 327, 336, 356, 372, 378, 388, 407, 416, 427, 450, 466, 493, 535, 537, 546, 556, 569, 614], "ζ = 1": [43, 44, 54, 65, 68, 74, 75, 89, 90, 91, 108, 108, 109, 111, 119, 121, 125, 126, 126, 137, 140, 145, 146, 158, 159, 206, 207, 208, 232, 240, 242, 248, 265, 294, 308, 322, 327, 339, 363, 371, 372, 390, 410, 416, 421, 450, 465, 489, 534, 542, 550, 552, 569, 613]}, "(0, ζ, 0)": {"ζ = 0": [0, 0, 0, 63, 69, 74, 82, 88, 92, 93, 101, 103, 112, 112, 116, 118, 128, 129, 132, 136, 141, 155, 156, 163, 178, 194, 208, 210, 229, 238, 246, 248, 268, 273, 309, 318, 322, 352, 368, 372, 375, 386, 387, 432, 435, 455, 457, 475, 529, 536, 548, 557, 568, 615], "ζ = 1/2*": [52, 52, 63, 65, 69, 77, 80, 83, 88, 99, 102, 106, 112, 113, 117, 121, 124, 129, 132, 145, 146, 149, 152, 159, 172, 185, 188, 226, 229, 235, 255, 258, 273, 275, 298, 315, 322, 357, 370, 373, 377, 392, 409, 418, 425, 450, 457, 467, 531, 533, 545, 564, 596, 597], "ζ = 1": [43, 44, 54, 65, 68, 74, 75, 89, 90, 91, 108, 108, 109, 111, 119, 121, 125, 126, 126, 137, 140, 145, 146, 158, 159, 206, 207, 208, 232, 240, 242, 248, 265, 294, 308, 322, 327, 339, 363, 371, 372, 390, 410, 416, 421, 450, 465, 489, 534, 542, 550, 552, 569, 613]}, "(0, 0, ζ)": {"ζ = 0": [0, 0, 0, 63, 69, 71, 86, 92, 93, 94, 103, 103, 107, 112, 116, 118, 128, 129, 129, 136, 141, 147, 156, 163, 178, 194, 206, 211, 229, 237, 238, 248, 268, 274, 318, 322, 324, 326, 352, 372, 385, 386, 407, 424, 432, 449, 467, 499, 524, 529, 536, 568, 575, 615], "ζ = 1/4*": [32, 39, 65, 68, 70, 72, 75, 87, 90, 97, 106, 109, 110, 117, 119, 122, 123, 123, 131, 143, 143, 150, 150, 162, 170, 192, 195, 221, 222, 237, 237, 245, 269, 273, 310, 313, 321, 324, 354, 368, 386, 401, 406, 426, 432, 454, 471, 503, 512, 525, 532, 557, 591, 613], "ζ = 1/2": [56, 56, 60, 60, 79, 79, 87, 87, 96, 96, 100, 100, 112, 112, 122, 122, 132, 132, 140, 140, 150, 150, 159, 159, 173, 173, 193, 193, 235, 235, 238, 238, 273, 273, 304, 304, 318, 318, 361, 361, 394, 394, 418, 418, 448, 448, 487, 487, 513, 513, 543, 543, 605, 605]}}, "density_of_states": {"bin_width_cm-1": 40, "percent_of_modes": [1, 10, 17, 15, 6, 6, 7, 6, 3, 6, 5, 6, 1, 6, 2, 2]}, "mean_frequency_cm-1": 252, "mean_frequency_by_element_cm-1": {"Rb": 97, "Zn": 184, "O": 380}, "debye_temperature_of_the_mean_frequency_K": 483, "widest_gap_cm-1": 0, "zero_point_energy_meV_per_atom": 46.8, "vibrational_free_energy_meV_per_atom": {"50 K": 46, "100 K": 43, "200 K": 28, "298 K": 3, "600 K": -111, "1000 K": -321}, "vibrational_entropy_J_per_K_mol_atoms": {"50 K": 3.0, "100 K": 9.2, "200 K": 19.8, "298 K": 27.9, "600 K": 43.9, "1000 K": 56.3}, "isochoric_heat_capacity_J_per_K_mol_atoms": {"50 K": 5.9, "100 K": 12.0, "200 K": 18.6, "298 K": 21.4, "600 K": 23.9, "1000 K": 24.6}, "isochoric_specific_heat_at_298_K_J_per_g_K": 0.447, "mean_on_site_force_constant_N_per_m": {"Rb": 55, "Zn": 170, "O": 154}, "rms_displacement_along_one_axis_at_298_K_Å": {"Rb": 0.118, "Zn": 0.09, "O": 0.097}, "rms_displacement_along_one_axis_at_0_K_Å": {"Rb": 0.048, "Zn": 0.043, "O": 0.06}, "rms_displacement_by_axis_at_298_K_Å": {"Rb": {"a": 0.118, "b": 0.12, "c": 0.119}, "Zn": {"a": 0.09, "b": 0.092, "c": 0.087}, "O": {"a": 0.098, "b": 0.103, "c": 0.092}}}, "structure": {"cell": {"a": 15.214, "b": 6.491, "c": 5.735, "beta": 101.25}, "sites": [["Rb", "8f", 0.1156, 0.1334, 0.5005], ["Zn", "4e", 0, 0.5162, 0.25], ["Zn", "8f", 0.1948, 0.3855, 0.0888], ["O", "8f", 0.0644, 0.3427, 0.0406], ["O", "8f", 0.2409, 0.3799, 0.7894]], "relaxed_in": "r²SCAN", "starting_structure": "a calculated one from the Materials Project"}, "ground_state": {"method": "r²SCAN", "program": "dft", "energy_above_hull_meV_per_atom": 0, "magnetic_order": "none"}, "notes_on_the_results": {"notes": ["The optical frequencies at Γ are without the shift of the longitudinal modes, which takes none above the highest.", "The zone's boundary is listed only where a wave doubles the cell. The softest mode there has 62% of its kinetic energy on Rb and 30% on Zn, and moves the atoms mostly along c. Rb moves furthest.", "The spectrum has no gap wider than 6 cm⁻¹."]}, "run_times": {"this_property": ["r²SCAN single point (18 atoms, 96 k-points): 40 s on 4 vCPUs (AMD EPYC).", "r²SCAN single point, 124 runs: from 11 s (18 atoms, 96 k-points) to 33 s (36 atoms, 48 k-points) on 16 vCPUs (AMD EPYC), summing to 49 min.", "r²SCAN DFPT permittivity and Born charges with their ground state (18 atoms, 60 k-points, further k-points of its own for the field's response): 32 s on 16 vCPUs (AMD EPYC).", "phonopy, phonon spectrum and thermal properties from given force constants (18 atoms): 8 s on 4 vCPUs (AMD EPYC).", "phonopy, phonon density of states from given force constants (18 atoms): 4 s on 4 vCPUs (AMD EPYC).", "phonopy, phonon dispersion from given force constants (18 atoms): 2 s on 4 vCPUs (AMD EPYC).", "Together these used 13 vCPU-hours."]}}